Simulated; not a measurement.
{"formula": "Cr3RhS6", "space_group": "R-3", "property": "infrared spectrum", "method": {"name": "r²SCAN, from the harmonic vibrations at Γ and the Born charges, with those charges from Berry phases, and with the electronic permittivity in HSE06", "program": "dft", "known_error": "In our tests of r²SCAN on 200 measured infrared and Raman lines of 41 crystals, half of the frequencies were within 1.6% and nine in ten within 7%, soft ones worst, but no intensity was compared with a measurement; none of those tests was on a magnet."}, "notes": ["In our tests HSE06's electronic permittivity was 5% below the measured one in MnO, and 7 to 25% below PBEsol+U's in four oxides.", "By symmetry, the optical modes are 4Ag + 4Eg, seen in Raman spectra alone; and 5Au + 5Eu, seen in infrared spectra alone.", "Only a few kinds of bond are examined in naming a mode's motion, so it may also stretch others.", "The lines are at their harmonic, transverse frequencies. Stability away from Γ wasn't calculated. Intensities are areas, averaged over directions and for a mole of the formula as it's written. A relative one has the largest as 100, and is null where symmetry forbids the line. Brackets give the direction of the field that is absorbed. Only the main shares of the kinetic energy are given.", "The remaining notes are on the crystal's structure and ground state.", "r²SCAN can choose the wrong magnetic order, or give one to a crystal that really has none."], "caution": "The crystal's structure or ground state is in some doubt; see the notes after the results.", "values": {"infrared_active_lines": 10, "strongest_line_cm-1": 366, "its_intensity_km_per_mol": 831, "total_intensity_km_per_mol": 2769, "highest_polar_longitudinal_frequency_cm-1": 385, "lines": [{"frequency_cm-1": 156, "symmetry": "Eu (⊥ c)", "relative_intensity": 3, "raman_active": false, "kinetic_energy": "Cr 42%, S 30%, Rh 28%"}, {"frequency_cm-1": 172, "symmetry": "Au (∥ c)", "relative_intensity": 0, "raman_active": false, "kinetic_energy": "Cr 64%, S 29%"}, {"frequency_cm-1": 182, "symmetry": "Ag", "relative_intensity": null, "raman_active": true, "kinetic_energy": "Cr 52%, S 48%"}, {"frequency_cm-1": 194, "symmetry": "Au (∥ c)", "relative_intensity": 11, "raman_active": false, "kinetic_energy": "Rh 57%, Cr 22%, S 21%"}, {"frequency_cm-1": 195, "symmetry": "Eg", "relative_intensity": null, "raman_active": true, "kinetic_energy": "S 58%, Cr 42%"}, {"frequency_cm-1": 197, "symmetry": "Eu (⊥ c)", "relative_intensity": 41, "raman_active": false, "kinetic_energy": "Cr 45%, Rh 38%, S 17%"}, {"frequency_cm-1": 241, "symmetry": "Eu (⊥ c)", "relative_intensity": 47, "raman_active": false, "kinetic_energy": "S 58%, Cr 39%", "motion": "stretches Cr–S"}, {"frequency_cm-1": 251, "symmetry": "Eg", "relative_intensity": null, "raman_active": true, "kinetic_energy": "S 73%, Cr 27%"}, {"frequency_cm-1": 287, "symmetry": "Ag", "relative_intensity": null, "raman_active": true, "kinetic_energy": "S 65%, Cr 35%", "motion": "stretches Cr–S"}, {"frequency_cm-1": 312, "symmetry": "Ag", "relative_intensity": null, "raman_active": true, "kinetic_energy": "S 90%"}, {"frequency_cm-1": 316, "symmetry": "Au (∥ c)", "relative_intensity": 6, "raman_active": false, "kinetic_energy": "S 76%, Cr 21%", "motion": "stretches Cr–S"}, {"frequency_cm-1": 318, "symmetry": "Eg", "relative_intensity": null, "raman_active": true, "kinetic_energy": "S 86%", "motion": "stretches Cr–S"}, {"frequency_cm-1": 320, "symmetry": "Au (∥ c)", "relative_intensity": 12, "raman_active": false, "kinetic_energy": "S 55%, Cr 38%", "motion": "stretches Cr–S"}, {"frequency_cm-1": 342, "symmetry": "Eu (⊥ c)", "relative_intensity": 51, "raman_active": false, "kinetic_energy": "S 89%", "motion": "stretches Cr–S"}, {"frequency_cm-1": 359, "symmetry": "Au (∥ c)", "relative_intensity": 62, "raman_active": false, "kinetic_energy": "S 76%, Cr 21%", "motion": "stretches Cr–S and Rh–S"}, {"frequency_cm-1": 366, "symmetry": "Eu (⊥ c)", "relative_intensity": 100, "raman_active": false, "kinetic_energy": "S 64%, Cr 29%", "motion": "stretches Cr–S"}, {"frequency_cm-1": 369, "symmetry": "Eg", "relative_intensity": null, "raman_active": true, "kinetic_energy": "S 83%, Cr 17%", "motion": "stretches Cr–S"}, {"frequency_cm-1": 387, "symmetry": "Ag", "relative_intensity": null, "raman_active": true, "kinetic_energy": "S 97%", "motion": "stretches Rh–S and Cr–S"}]}, "structure": {"cell": {"a": 5.936, "c": 16.8}, "sites": [["Cr", "3a", 0, 0, 0], ["Cr", "6c", 0, 0, 0.3223], ["Rh", "3b", 0, 0, 0.5], ["S", "18f", 0.0111, 0.3531, 0.2537]], "relaxed_in": "r²SCAN", "starting_structure": "a calculated one from the Alexandria database"}, "ground_state": {"method": "r²SCAN", "program": "dft", "energy_above_hull_meV_per_atom": 30, "magnetic_order": "ferrimagnetic"}, "notes_on_the_results": {"notes": ["The Born charges, as means over directions and each element's atoms, are 2.38 for Cr, 1.31 for Rh and −1.41 for S. A line's dipole needn't follow from the mean Born charges, since their principal values run from 1.74 to 2.69 for Cr, from 0.28 to 3.35 for Rh and from −2.53 to −0.41 for S.", "The remaining notes are on the crystal's structure and ground state.", "Without a U, the gap in r²SCAN of a compound with moments on an open d shell can be several times too narrow."]}, "run_times": {"this_property": ["r²SCAN finite-difference Γ-point phonons with their ground state (10 atoms, 245 k-points, spin-polarised): 4.1 min on 16 vCPUs (Intel Xeon).", "r²SCAN single point with Berry-phase polarisation, 11 runs (10 atoms, 7×7×7 k-mesh, spin-polarised): 5 to 46 s each on 16 vCPUs, summing to 4.5 min.", "HSE06 single point (10 atoms, 4×4×4 k-mesh, spin-polarised): 15 s on 16 vCPUs (AMD EPYC).", "HSE06 DFPT permittivity and Born charges with their ground state (10 atoms, 4×4×4 k-mesh, further k-points of its own for the field's response, spin-polarised): 5.8 min on 32 vCPUs (Intel Xeon).", "Together these used 5.5 vCPU-hours."]}}